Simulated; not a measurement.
{"formula": "Hf3V8Sn", "space_group": "P3m1", "property": "electric field gradients and quadrupole couplings", "method": {"name": "r²SCAN", "program": "dft", "known_error": "In our tests on 74 crystals, none a known magnet or with a U, 83 quadrupole couplings lay typically 10% from the measured ones, but small ones can be far off, and in four salts with nearly degenerate d orbitals Fe's Mössbauer splittings were mostly 1.6 to 3 times too large."}, "notes": ["The gradients are for atoms at rest. Vzz is the tensor's principal value of largest size. A coupling is the size of eQVzz/h, for the isotope's tabulated quadrupole moment Q (Stone, IAEA, INDC(NDS)-0833, 2021). A site's number counts its element's sites in the structure's order.", "Spin–orbit coupling is left out, which can move the gradients at and beside Hf and Sn. In our tests it moved some heavy elements' by next to nothing, and Bi's in Bi₂Se₃ by over half.", "The remaining notes are on the crystal's structure and ground state.", "r²SCAN can give a metal moments that are too large, or that the real one lacks, and can choose the wrong order."], "caution": "Some of these results are doubtful; see the notes after them.", "structure": {"cell": {"a": 5.212, "c": 8.39}, "sites": [["Hf", "1a", 0, 0, 0], ["Hf", "1a", 0, 0, 0.3715], ["Hf", "1b", "1/3", "2/3", 0.4939], ["V", "1c", "2/3", "1/3", 0.4388], ["V", "1c", "2/3", "1/3", 0.9382], ["V", "3d", 0.5006, 0.4994, 0.1825], ["V", "3d", 0.8355, 0.1645, 0.6806], ["Sn", "1b", "1/3", "2/3", 0.8695]], "relaxed_in": "r²SCAN", "starting_structure": "a calculated one from the Alexandria database"}, "values": {"sites": {"Hf1": {"Vzz_1e21_V_per_m2": -7.84, "asymmetry": 0.05, "isotope": "177Hf", "quadrupole_coupling_size_MHz": 639, "highest_NQR_line_MHz": 137}, "Hf2": {"Vzz_1e21_V_per_m2": -2.47, "asymmetry": 0.79, "isotope": "177Hf", "quadrupole_coupling_size_MHz": 201, "highest_NQR_line_MHz": 40.3}, "Hf3": {"Vzz_1e21_V_per_m2": 13.0, "asymmetry": 0.02, "isotope": "177Hf", "quadrupole_coupling_size_MHz": 1055, "highest_NQR_line_MHz": 226}, "V1": {"Vzz_1e21_V_per_m2": -0.49, "asymmetry": 0.61, "Vzz_axis": "towards a neighbouring V", "isotope": "51V", "quadrupole_coupling_size_MHz": 0.611, "highest_NQR_line_MHz": 0.126}, "V2": {"Vzz_1e21_V_per_m2": -4.32, "asymmetry": 0.07, "Vzz_axis": "along c", "isotope": "51V", "quadrupole_coupling_size_MHz": 5.43, "highest_NQR_line_MHz": 1.16}, "V3": {"Vzz_1e21_V_per_m2": 3.7, "asymmetry": 0.22, "isotope": "51V", "quadrupole_coupling_size_MHz": 4.65, "highest_NQR_line_MHz": 0.991}, "V4": {"Vzz_1e21_V_per_m2": -3.3, "asymmetry": 0.56, "isotope": "51V", "quadrupole_coupling_size_MHz": 4.15, "highest_NQR_line_MHz": 0.859}, "Sn": {"Vzz_1e21_V_per_m2": -2.11, "asymmetry": 0.24}}}, "ground_state": {"method": "r²SCAN", "program": "dft", "energy_above_hull_meV_per_atom": 89, "magnetic_order": "antiferromagnetic"}, "notes_on_the_results": {"notes": ["By Löwdin's projections, V2's d orbitals hold 4.02 electrons, and dxy + dx²−y² − (dxz + dyz)/2 − dz² is −0.22, with z along the axis of Vzz; V3's d orbitals hold 3.99 electrons, and dxy + dx²−y² − (dxz + dyz)/2 − dz² is +0.07, with z along the axis of Vzz; V4's d orbitals hold 4.03 electrons, and dxy + dx²−y² − (dxz + dyz)/2 − dz² is −0.15, with z along the axis of Vzz. These counts move charge from anions to cations, so they compare only between sites with like neighbours, and to about 0.03 electron. A positive imbalance makes Vzz more positive, but uneven p orbitals, which aren't counted, often outweigh it.", "At Hf1, Hf2, Hf3 and Sn, a coarser mesh of k-points may change the gradient by up to a quarter, or by 0.04 × 10²¹ V/m² where it is small.", "The gradients are those of the magnetic state, whose order, uneven filling of the orbitals or slight distortion can give a site a gradient or an asymmetry that the structure's symmetry forbids. Where it makes a site's atoms differ, the largest is given. Vzz runs from −3.30 to −3.18 at V4. An NQR line leaves out the hyperfine field of that order, which would split it.", "The remaining notes are on the crystal's structure and ground state.", "In its magnetic order, a distortion strains the crystal by up to 0.3% and shifts atoms by up to 0.03 Å, which is averaged out in the structure that is given."]}, "run_times": {"this_property": ["r²SCAN single point with electric field gradients, 2 runs (24 atoms, spin-polarised): 4.0 min (216 k-points) and 20 min (480 k-points) on 16 vCPUs.", "r²SCAN single point (24 atoms, 288 k-points, spin-polarised): 13 min on 16 vCPUs (Intel Xeon).", "Together these used 9.9 vCPU-hours."]}}